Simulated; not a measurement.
{"formula": "NbFeSb", "space_group": "F-43m", "property": "quasiparticle band gap", "method": {"name": "G₀W₀ from r²SCAN with the DFT code's correction for the incomplete basis, without phonons or spin–orbit coupling, but for the values that name the coupling", "program": "The DFT code, with the basis correction from", "known_error": "In our tests on 9 compounds of Fe, Co or Ni, G₀W₀ from r²SCAN with the basis correction and the self-energy's diagonal alone missed 9 measured band gaps by 0.3 eV on average (by 35% in the median) and by 0.4 at worst, and was too wide in 8 and too narrow in 1. Spin–orbit coupling was included in 7 of those tests."}, "notes": ["If the gap lies between d levels of Fe, it is among the least sure in GW, and can change by over 0.5 eV with the functional that GW starts from.", "For the gap with spin–orbit coupling, each band edge is moved as the coupling moves it in r²SCAN."], "values": {"band_gap_eV": 0.72, "gap_type": "indirect", "valence_top_at": "L", "conduction_bottom_at": "X", "least_direct_gap_eV": 1.22, "least_direct_gap_at": "X", "numerical_error_eV": 0.29, "quasiparticle_weight_at_valence_top": 0.7, "quasiparticle_weight_at_conduction_bottom": 0.75, "gap_between_the_same_states_in_r²SCAN_eV": 0.74, "gap_between_the_same_states_with_bare_exchange_eV": null, "band_gap_with_spin_orbit_eV": 0.72, "least_direct_gap_with_spin_orbit_eV": 1.22}, "measured": ["The measured band gap is 0.51 eV, at an unstated temperature, from high-temperature transport measurements, taken here to be of the form with space group F-43m (quoted by Tian et al., arXiv:1912.09643, 2019).", "A measured gap includes the effects of vibrations and of spin–orbit coupling, which usually narrow it, and an optical one is lower again by the exciton's binding. Where the gap is indirect, a value that isn't said to be direct or indirect may be the lowest direct gap.", "Measured: band gap 0.41 eV (room-temperature FTIR reflectance)."], "structure": {"cell": {"a": 5.925}, "sites": [["Nb", "4a", 0, 0, 0], ["Fe", "4c", 0.25, 0.25, 0.25], ["Sb", "4b", 0.5, 0.5, 0.5]], "relaxed_in": "r²SCAN", "starting_structure": "a calculated one from the Materials Project"}, "ground_state": {"method": "r²SCAN", "program": "dft", "energy_above_hull_meV_per_atom": 0, "band_gap_eV": 0.74, "band_gap_with_spin_orbit_eV": 0.74, "magnetic_order": "none"}, "notes_on_the_results": {"notes": ["On 343 k-points, with the screening and the empty bands cut off at 100 eV, G₀W₀'s gap is an unconverged 0.32 eV between the final edge states. Extrapolating the mesh, from 128 and 343 points, changes that by 0.00 eV. The DFT code's own correction for the incomplete basis, taken from two further runs on that finer mesh, one without it and one with it and with the program's own choice of bands and screening cutoff, changes it by +0.40 eV. An edge lies between the mesh's points, where the correction is interpolated. The numerical error is about ±0.29 eV, mostly from the basis. The basis's share of that error isn't measured for this crystal, but is taken as 40% of the correction, and at least 0.25 eV.", "An edge lies at a k-point that only the coarser mesh has, so the gap with bare exchange isn't given.", "The compact d levels of Fe converge very slowly with the basis in GW, so where they form a band edge, the gap rests on the DFT code's correction for that basis, and may be off by a few tenths of an eV.", "Spin–orbit coupling changes r²SCAN's gap by under 0.02 eV.", "As is usual, this G₀W₀ takes only the self-energy's diagonal, and linearises the quasiparticle equation. The weights Z are from the runs without the basis correction.", "The DFT code gives the quasiparticle levels and their correction for the basis, and our own scripts extrapolate them in k-points and interpolate them onto a denser mesh of k-points."]}, "run_times": {"this_property": ["G₀W₀@r²SCAN quasiparticle energies with their ground state, 2 runs (3 atoms, 140 bands, 100 eV screening cutoff): 6 s (128 k-points) and 13 s (7×7×7 k-mesh) on 4 vCPUs (AMD EPYC).", "r²SCAN single point with band energies (3 atoms, 432 k-points, bands at 26 k-points): 8 s on 4 vCPUs (Intel Xeon Platinum 8488C).", "G₀W₀@r²SCAN quasiparticle energies without the basis correction, with their ground state (3 atoms, 7×7×7 k-mesh, 140 bands, 100 eV screening cutoff): 23 s on 4 vCPUs (Intel Xeon).", "G₀W₀@r²SCAN quasiparticle energies with the basis correction, with their ground state (3 atoms, 7×7×7 k-mesh, 108 bands, 100 eV screening cutoff): 28 s on 4 vCPUs (Intel Xeon).", "r²SCAN+SOC single point with band energies (3 atoms, 7×7×7 k-mesh, with a search for the band edges over many further k-points): 12 s on 4 vCPUs (Intel Xeon Platinum 8259CL).", "Together these used 6.0 vCPU-minutes."]}}